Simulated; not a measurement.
{"formula": "Ca2FeO4", "space_group": "Pbam", "property": "plasma frequency and Fermi velocity", "method": {"name": "r²SCAN+U (U = 2.5 eV on Fe)", "program": "The DFT code and BoltzTraP2 26.3.1", "known_error": "In our tests on 28 metals, its plasma frequencies missed the measured ones by 13% in the median and were mostly too high, most of all in the magnets Fe and FeSn, at 1.7 and 2.6 times the measured."}, "notes": ["BoltzTraP2 interpolated the bands from 1410 irreducible k-points. The sums over the Fermi surface are at 300 K, without spin–orbit coupling. The plasma frequency is Drude's, unscreened. All electrons are taken to have one mean free path λ, which isn't calculated. Correlations that make electrons heavier are left out.", "These figures depend on the U, and this method can leave a real Mott insulator metallic.", "These are the figures of the magnetic order that is given, and can change much with that order.", "The remaining notes are on the crystal's structure and ground state.", "r²SCAN+U can choose the wrong magnetic order, or give one to a crystal that really has none."], "caution": "Some of these results are doubtful; see the notes after them.", "structure": {"cell": {"a": 5.728, "b": 9.077, "c": 3.215}, "sites": [["Ca", "4g", 0.0877, 0.3184, 0], ["Fe", "2b", 0, 0, 0.5], ["O", "4g", 0.2209, 0.0534, 0], ["O", "4h", 0.12, 0.8142, 0.5]], "relaxed_in": "r²SCAN+U (U = 2.5 eV on Fe)", "starting_structure": "a calculated one from the Open Quantum Materials Database"}, "values": {"plasma_frequency_eV": 0.29, "rms_fermi_velocity_1e5_m_per_s": 1.3, "resistivity_times_mean_free_path_1e-16_ohm_m2": 916, "lowest_plasma_frequency_eV": 0.19, "highest_plasma_frequency_eV": 0.4, "resistivity_times_mean_free_path_along_best_axis_1e-16_ohm_m2": 461, "resistivity_times_mean_free_path_along_worst_axis_1e-16_ohm_m2": null, "spin_polarisation_of_current_percent": 100}, "ground_state": {"method": "r²SCAN+U", "program": "dft", "energy_above_hull_meV_per_atom": 34, "magnetic_order": "ferromagnetic", "kind_of_order_is_decided_in_this_method": false}, "notes_on_the_results": {"notes": ["The plasma frequency is 0.40 eV along c, 0.22 along b and 0.19 along a, with a root mean square of 0.29.", "The resistivity times λ is 461 × 10⁻¹⁶ Ω m² along c, 1800 along a and 1800 along b, with a harmonic mean of 916. A product of over 999 isn't given as a value, since it is only rough, and the k-mesh's noise can make it far too low.", "The mean plasma frequency is 0.29 eV for the majority spin and 0.00 eV for the minority spin, which add in squares. In these sums the two spins have 0.02 and 0.00 states per eV and atom. With one relaxation time, the current's spin polarisation is 100%, in favour of the majority spin.", "A plasma frequency under 0.2 eV may be mostly the k-mesh's noise.", "In this method it has few carriers, whose number rests on a slight overlap of the bands, so these figures are only rough.", "The remaining notes are on the crystal's structure and ground state.", "Another structure of this formula, one built by analogy in space group Pbca, lies 33 meV per atom below the crystal.", "The magnetic order is undecided, since the lowest states are too close to rank with confidence.", "The gap depends on the order: in r²SCAN+U and on the same k-points, another state, with opposed spins and no net moment, has a gap of 0.28 eV.", "The crystal comes out as a metal with its U, which suits insulators: a U favours moments, and an order of charges or orbitals that would open a gap can be missed."]}, "run_times": {"this_property": ["r²SCAN+U single point with band energies, 9 runs (14 atoms, 528 k-points, spin-polarised): from 22 s (bands at 90 k-points) to 50 s (bands at 470 k-points) on 16 vCPUs (Intel Xeon), summing to 5.0 min.", "BoltzTraP2, band interpolation and Boltzmann transport, 4 runs (14 atoms, 4 bands): from 2 s (90 irreducible k-points) to 8 s (1,410 irreducible k-points) on 4 vCPUs (AMD EPYC), summing to 15 s.", "Together these used 82 vCPU-minutes."]}}